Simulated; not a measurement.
{"series": "Impurities in place of the oxide's cation at interface 1, in a stack of monoclinic HfO₂(010) between Mo(110) electrodes, by the element", "what_changes": "the element", "about": "These values are gathered from the members' own records, and the series may have further members that aren't given here. A pair of members is compared in the methods that have both. The methods disagree on it if two put it in opposite orders, each by more than any stated margin, and it's otherwise too close to tell if one is within that margin. Signs are counted likewise. A percentage is null where the mean size is within the margin. Agreement between methods doesn't show that they're right.", "quantities": [{"quantity": "the formation energy at the electrode's Fermi level, with atoms from their elements, in eV", "methods_and_checks": ["Plane-wave PAW DFT, with waves that fade out about a cutoff of 510 eV and end at 561, a shifted 2×2×1 k-mesh and 0.2 eV of Gaussian smearing, extrapolated to none. The meta-GGA r²SCAN relaxed all the atoms, and so did the screened hybrid HSE06 for a defect that was put over 3.5 Å into the oxide. The other values, with the meta-GGA LAK's and the GGA PBEsol's, are single points on r²SCAN's structures. Each functional's last run had a search for lower electronic states, and a free spin unless a note says otherwise. A hybrid gives the oxide the widest gap of these, and is the least suited to the metal. Against 10 measured barriers for electrons, in stacks with stoichiometric interfaces, HSE06 was 1.34 eV off on average (42% of their size), mostly too low. That failed our check, as it did no better between like cases than predicting no change. Against 8 measured barriers for electrons, in stacks with oxidised interfaces, HSE06 was 0.80 eV off on average (25% of their size), mostly too low. That failed our check, as it did no better between like cases than predicting no change. A defect's shift of the barrier had the measured sign in 9 of 9 cases in HSE06, as a median over sites, though 7 of those medians were under 0.1 eV. No formation energy or size of a shift was checked. The cell is neutral, so any charge on the defect comes from the electrodes, whose Fermi level sets it. Every value is for this cell's 9.4 × 10¹³ defects per cm², with no correction to a lone defect. Inside the oxide that density favours smaller charges, lowers a positive defect's levels and raises a negative one's. No value has vibrations or temperature. The site lies 2.6 Å from the electrode's outer plane at interface 1, where Hf84 had five O and one Mo."], "members": [{"member": "Al", "note": "In r²SCAN O80 has left its site, 2.1 Å from the electrode's outer plane at interface 1, for a place 1.8 Å away and 1.8 Å from the electrode's outer plane at interface 1. So the values are of the defect together with that rearrangement.", "HSE06": 1.36, "LAK": 1.22, "r²SCAN": 1.39, "PBEsol": 1.44}, {"member": "Mg", "note": "In r²SCAN O80 has left its site, 2.1 Å from the electrode's outer plane at interface 1, for a place 1.8 Å away and 1.2 Å from the electrode's outer plane at interface 1. So the values are of the defect together with that rearrangement. The barrier's shift is this form's, and not the defect's in general. In r²SCAN another form, in which no atom has left its site, is 0.13 eV higher, and at this cell's density shifts it by +0.16 eV instead of +0.03.", "HSE06": 1.17, "LAK": 1.28, "r²SCAN": 1.25, "PBEsol": 1.16}, {"member": "Mo", "note": "In r²SCAN the bonding also changed over 5 Å from the defect (Mo68–O76, O76–Hf89 and Mo71–O76), which is particular to this model, and the bands' shifts include that dipole. Atoms there moved by up to 1.7 Å, so in another cell the energy could differ by half an eV or more. The barrier's shift is this form's, and not the defect's in general. In r²SCAN another form, in which no atom has left its site, is 0.55 eV higher, and at this cell's density shifts it by +0.40 eV instead of +0.24.", "HSE06": 3.87, "LAK": 3.39, "r²SCAN": 3.77, "PBEsol": 3.56}, {"member": "Nb", "note": "In r²SCAN O80 has left its site, 2.1 Å from the electrode's outer plane at interface 1, for a place 2.0 Å away and 1.4 Å from the electrode's outer plane at interface 1. So the values are of the defect together with that rearrangement.", "HSE06": 2.2, "LAK": 2.0, "r²SCAN": 2.3, "PBEsol": 2.19}, {"member": "Si", "note": "In r²SCAN O80 has left its site, 2.1 Å from the electrode's outer plane at interface 1, for a place 2.0 Å away and 1.4 Å from the electrode's outer plane at interface 1. So the values are of the defect together with that rearrangement. The barrier's shift is this form's, and not the defect's in general. In r²SCAN another form, in which no atom has left its site, is 0.10 eV higher, and at this cell's density shifts it by +0.11 eV instead of −0.20.", "HSE06": 3.11, "LAK": 3.13, "r²SCAN": 3.27, "PBEsol": 2.91}, {"member": "Ti", "HSE06": 0.82, "LAK": 0.69, "r²SCAN": 0.85, "PBEsol": 0.82}, {"member": "Y", "HSE06": -0.42, "LAK": -0.26, "r²SCAN": -0.45, "PBEsol": -0.53}], "agreement": {"margin": 0.05, "all methods": {"on_each_member's_sign": {"agree": 7, "disagree": 0}, "on_each_pair's_order": {"agree": 20, "disagree": 1}}, "LAK against HSE06": {"on_each_member's_sign": {"agree": 7, "disagree": 0}, "on_each_pair's_order": {"agree": 20, "disagree": 1}, "mean_difference": -0.0943, "mean_absolute_difference_as_percent_of_the_mean_size": 9.6, "mean_absolute_difference_in_changes_between_members_as_percent_of_their_mean_size": 14.6}, "r²SCAN against HSE06": {"on_each_member's_sign": {"agree": 7, "disagree": 0}, "on_each_pair's_order": {"agree": 21, "disagree": 0}, "mean_difference": 0.0386, "mean_absolute_difference_as_percent_of_the_mean_size": 4.1, "mean_absolute_difference_in_changes_between_members_as_percent_of_their_mean_size": 5.9}, "PBEsol against HSE06": {"on_each_member's_sign": {"agree": 7, "disagree": 0}, "on_each_pair's_order": {"agree": 21, "disagree": 0}, "mean_difference": -0.08, "mean_absolute_difference_as_percent_of_the_mean_size": 5.6, "mean_absolute_difference_in_changes_between_members_as_percent_of_their_mean_size": 9.0}}}, {"quantity": "the shift of the electron barrier at the nearer interface, in eV", "methods_and_checks": ["Plane-wave PAW DFT, with waves that fade out about a cutoff of 510 eV and end at 561, a shifted 2×2×1 k-mesh and 0.2 eV of Gaussian smearing, extrapolated to none. The meta-GGA r²SCAN relaxed all the atoms, and so did the screened hybrid HSE06 for a defect that was put over 3.5 Å into the oxide. The other values, with the meta-GGA LAK's and the GGA PBEsol's, are single points on r²SCAN's structures. Each functional's last run had a search for lower electronic states, and a free spin unless a note says otherwise. A hybrid gives the oxide the widest gap of these, and is the least suited to the metal. Against 10 measured barriers for electrons, in stacks with stoichiometric interfaces, HSE06 was 1.34 eV off on average (42% of their size), mostly too low. That failed our check, as it did no better between like cases than predicting no change. Against 8 measured barriers for electrons, in stacks with oxidised interfaces, HSE06 was 0.80 eV off on average (25% of their size), mostly too low. That failed our check, as it did no better between like cases than predicting no change. A defect's shift of the barrier had the measured sign in 9 of 9 cases in HSE06, as a median over sites, though 7 of those medians were under 0.1 eV. No formation energy or size of a shift was checked. The cell is neutral, so any charge on the defect comes from the electrodes, whose Fermi level sets it. Every value is for this cell's 9.4 × 10¹³ defects per cm², with no correction to a lone defect. Inside the oxide that density favours smaller charges, lowers a positive defect's levels and raises a negative one's. No value has vibrations or temperature. The site lies 2.6 Å from the electrode's outer plane at interface 1, where Hf84 had five O and one Mo."], "members": [{"member": "Al", "note": "In r²SCAN O80 has left its site, 2.1 Å from the electrode's outer plane at interface 1, for a place 1.8 Å away and 1.8 Å from the electrode's outer plane at interface 1. So the values are of the defect together with that rearrangement.", "HSE06": -0.02, "LAK": -0.04, "r²SCAN": -0.03, "PBEsol": -0.03}, {"member": "Mg", "note": "In r²SCAN O80 has left its site, 2.1 Å from the electrode's outer plane at interface 1, for a place 1.8 Å away and 1.2 Å from the electrode's outer plane at interface 1. So the values are of the defect together with that rearrangement. The barrier's shift is this form's, and not the defect's in general. In r²SCAN another form, in which no atom has left its site, is 0.13 eV higher, and at this cell's density shifts it by +0.16 eV instead of +0.03.", "HSE06": 0.04, "LAK": 0.02, "r²SCAN": 0.03, "PBEsol": 0.02}, {"member": "Mo", "note": "In r²SCAN the bonding also changed over 5 Å from the defect (Mo68–O76, O76–Hf89 and Mo71–O76), which is particular to this model, and the bands' shifts include that dipole. Atoms there moved by up to 1.7 Å, so in another cell the energy could differ by half an eV or more. The barrier's shift is this form's, and not the defect's in general. In r²SCAN another form, in which no atom has left its site, is 0.55 eV higher, and at this cell's density shifts it by +0.40 eV instead of +0.24.", "HSE06": 0.28, "LAK": 0.24, "r²SCAN": 0.24, "PBEsol": 0.2}, {"member": "Nb", "note": "In r²SCAN O80 has left its site, 2.1 Å from the electrode's outer plane at interface 1, for a place 2.0 Å away and 1.4 Å from the electrode's outer plane at interface 1. So the values are of the defect together with that rearrangement.", "HSE06": 0.06, "LAK": 0.06, "r²SCAN": 0.05, "PBEsol": 0.05}, {"member": "Si", "note": "In r²SCAN O80 has left its site, 2.1 Å from the electrode's outer plane at interface 1, for a place 2.0 Å away and 1.4 Å from the electrode's outer plane at interface 1. So the values are of the defect together with that rearrangement. The barrier's shift is this form's, and not the defect's in general. In r²SCAN another form, in which no atom has left its site, is 0.10 eV higher, and at this cell's density shifts it by +0.11 eV instead of −0.20.", "HSE06": -0.21, "LAK": -0.22, "r²SCAN": -0.2, "PBEsol": -0.17}, {"member": "Ti", "HSE06": 0.08, "LAK": 0.08, "r²SCAN": 0.08, "PBEsol": 0.07}, {"member": "Y", "HSE06": 0.1, "LAK": 0.09, "r²SCAN": 0.09, "PBEsol": 0.08}], "agreement": {"margin": 0.02, "all methods": {"on_each_member's_sign": {"agree": 5, "disagree": 0, "too_close_to_tell": 2}, "on_each_pair's_order": {"agree": 18, "disagree": 0, "too_close_to_tell": 3}}, "LAK against HSE06": {"on_each_member's_sign": {"agree": 5, "disagree": 0, "too_close_to_tell": 2}, "on_each_pair's_order": {"agree": 18, "disagree": 0, "too_close_to_tell": 3}, "mean_difference": -0.0143, "mean_absolute_difference_as_percent_of_the_mean_size": 12.7, "mean_absolute_difference_in_changes_between_members_as_percent_of_their_mean_size": 9.7}, "r²SCAN against HSE06": {"on_each_member's_sign": {"agree": 6, "disagree": 0, "too_close_to_tell": 1}, "on_each_pair's_order": {"agree": 18, "disagree": 0, "too_close_to_tell": 3}, "mean_difference": -0.01, "mean_absolute_difference_as_percent_of_the_mean_size": 11.4, "mean_absolute_difference_in_changes_between_members_as_percent_of_their_mean_size": 9.7}, "PBEsol against HSE06": {"on_each_member's_sign": {"agree": 5, "disagree": 0, "too_close_to_tell": 2}, "on_each_pair's_order": {"agree": 18, "disagree": 0, "too_close_to_tell": 3}, "mean_difference": -0.0157, "mean_absolute_difference_as_percent_of_the_mean_size": 24.1, "mean_absolute_difference_in_changes_between_members_as_percent_of_their_mean_size": 22.3}}}]}